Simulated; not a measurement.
{"material": "amorphous SiO₂/largely crystalline HfO₂ with an oxide layer of 50% Nd and 50% W", "family": "dipole layers between amorphous silica and largely crystalline hafnia", "design": {"dopant": "W", "codopant": "Nd", "share": 50}, "added_cations_1e14_per_cm2": {"Nd": 3.63, "W": 3.63}, "method": "Learned potentials made this structure. NEP89 quenched the two films, and PET-MAD relaxed them, and then, with every mass set to 25 u, melted the middle of the stack at 5000 K, held it at 3200 K for 4.5 ps, cooled it to 1400 K in 9 ps and then to 100 K, and relaxed it. r²SCAN in our DFT code at 500 eV (PAW, Γ point, dipole correction) then relaxed it for up to 12 steps, towards 0.12 eV/Å. Atoms tagged 0 stayed where the potentials put them, and those tagged 2 moved as one body. The undoped stacks' and crystalline oxides' values were calculated beforehand in our DFT code, with the same PAW files. A threshold shift is the vacuum step of a blank, which is the same stack with a layer of HfO₂, less this stack's. The learned potential is poor for open 4f shells, so it melted La in place of Nd, and only the DFT relaxation tells the two apart. There Nd is trivalent, with its 4f electrons held in the core, so their levels are left out of the gap.", "check_against_measurements": "This method missed its check: for six elements, differences between mean shifts were 0.32 V off, where 0.25 was allowed and predicting no change gives 0.44. That supports a large change's direction, and not its size. The other quantities are unchecked. No measured shift was compared for Nd. No measured shift was compared for W.", "limits": "There is no silicon channel, gate metal or fixed charge, and the layer was put at the interface by hand. The potentials have no explicit long-range electrostatics. PET-MAD's energies favour large dipoles more than r²SCAN's do, so it probably exaggerates differences between layers. The slab's free faces can set its gap. The melt's height is fixed by an assumed volume for each oxide, which the added thickness mostly repeats.", "note": "This is one small glass. Its step scatters from glass to glass by 0.6 to 1.2 V, depending on the layer, so only the mean of many is a prediction. A state's shares are as our DFT code divides it among the atoms, and another division would give other shares.", "caution": "Some of these results are doubtful; see the notes after them.", "zero_of_the_shifts": "The blank only adds HfO₂ to HfO₂, which should shift nothing, yet its vacuum step lies 0.26 ± 0.05 V from that of the stack with no layer, for an unknown cause. So the zero of these shifts is unsure by about that much, and those from the blank were mostly more negative than the measured ones.", "threshold_shift_of_all_cells_V": {"mean": -0.322, "standard_error": 0.081, "cells": 128, "mean_from_the_stack_with_no_layer": -0.058}, "r2SCAN": {"vacuum_step_hafnia_less_silica_eV": -0.877, "slab_gap_eV": 2.993, "highest_filled_state_shares": {"O": 0.95, "Si": 0.0, "Hf": 0.05, "W": 0.0, "Nd": 0.0}, "lowest_empty_state_shares": {"O": 0.42, "Si": 0.03, "Hf": 0.0, "W": 0.54, "Nd": 0.02}, "threshold_shift_V": -0.226, "largest_force_left_eV_per_angstrom": 0.114, "dopants": {"Nd": {"effective_coordination_number": 5.56, "oxygen_bond_angstrom": 2.422, "share_of_its_oxygens_on_Si": 0.27, "share_of_its_oxygens_on_Hf": 0.45}, "W": {"effective_coordination_number": 4.08, "oxygen_bond_angstrom": 1.799, "share_of_its_oxygens_on_Si": 0.18, "share_of_its_oxygens_on_Hf": 0.29}}, "Si_O_Si_bridges": 44, "oxygens_on_one_Si": 8, "O_O_bonds": 0}, "structure_from_the_learned_potentials": {"cell_angstrom": [10.5, 10.5, 30.0], "elements": "O Si O Si O O Si Si O Si O Si O O O O Si O O O O Si Si O O O Si O O O O O Si O O O O Si O O O O Si O O Si Si Si O O O Si O O Si O O O O O O Si Si O O O O O Si Si Si Si O O O O O Hf O Hf O Hf O O O O Hf O O O Hf O O O Hf Hf O O O O O Hf O O O Hf O O O O O Hf Hf Hf Hf Hf Hf O O Hf O O O O Hf Hf O Hf O O Hf O Hf O O O O Hf Hf Hf O O O O O O O W O O W Nd O W Nd O O O Nd O Nd O O O O W O O O O", "tags": "11000111100000111010100001100110101010001001010000001100100111111111110012121112111122121221121111122122122212211212212221221212222211112212121111111111111111111111111111", "positions_angstrom": [[1.833, 9.223, 13.388], [7.02, 2.505, 11.247], [5.775, 4.204, 5.524], [0.482, 7.724, 6.167], [7.397, 4.171, 7.534], [2.776, 3.461, 9.848], [5.681, 10.312, 10.993], [5.274, 7.521, 12.488], [6.403, 3.644, 12.144], [7.151, 4.893, 6.087], [1.87, 5.605, 8.402], [2.647, 4.184, 8.413], [4.549, 8.046, 6.425], [10.038, 4.964, 7.398], [6.933, 2.635, 9.627], [5.755, 6.459, 11.323], [5.896, 7.081, 9.834], [0.224, 9.252, 5.623], [7.418, 7.696, 9.76], [6.677, 8.81, 7.538], [6.094, 1.183, 11.748], [1.114, 0.074, 6.075], [10.056, 5.0, 5.767], [2.691, 8.866, 8.328], [0.391, 0.531, 7.444], [0.917, 7.154, 12.15], [2.192, 3.295, 11.358], [0.072, 7.45, 7.743], [1.223, 1.496, 5.294], [10.351, 5.908, 9.993], [0.828, 2.37, 11.465], [8.544, 4.627, 5.263], [3.433, 9.144, 9.743], [0.797, 4.043, 5.287], [8.594, 9.973, 16.944], [3.434, 2.932, 5.578], [6.84, 10.164, 9.858], [5.918, 7.465, 7.056], [4.088, 4.281, 7.677], [10.306, 6.548, 5.285], [3.644, 7.448, 12.683], [8.363, 1.619, 7.628], [0.286, 5.98, 8.423], [1.727, 4.826, 11.67], [2.669, 10.062, 6.129], [9.603, 4.915, 14.061], [9.507, 0.617, 8.251], [7.537, 9.067, 8.884], [5.611, 6.534, 8.348], [2.092, 7.518, 6.115], [8.942, 9.605, 8.356], [4.738, 3.371, 6.481], [8.593, 2.257, 11.64], [9.91, 1.083, 9.73], [7.131, 2.637, 8.018], [1.788, 3.089, 7.54], [9.768, 5.061, 12.443], [5.706, 2.26, 7.251], [6.842, 6.506, 6.119], [9.378, 3.531, 14.782], [4.226, 10.498, 10.223], [9.97, 1.541, 11.251], [6.908, 6.03, 14.788], [0.471, 5.641, 14.748], [3.29, 2.79, 12.374], [4.646, 8.112, 9.878], [5.664, 9.076, 12.102], [2.296, 8.865, 10.847], [2.226, 8.089, 12.25], [0.41, 5.727, 11.523], [1.808, 2.898, 5.903], [3.081, 8.616, 6.763], [7.17, 0.516, 19.006], [1.953, 9.206, 24.733], [5.225, 4.434, 17.53], [5.453, 9.204, 24.729], [7.19, 5.681, 19.162], [0.254, 7.266, 20.577], [0.169, 5.872, 19.043], [3.704, 2.806, 24.295], [10.084, 0.865, 18.778], [3.775, 1.599, 20.592], [3.682, 5.832, 19.053], [5.416, 5.698, 21.083], [3.706, 4.276, 22.904], [7.206, 4.275, 22.913], [5.347, 4.394, 19.546], [1.962, 6.763, 24.678], [4.446, 1.398, 15.766], [0.203, 4.279, 22.917], [7.203, 2.802, 24.3], [0.414, 3.34, 19.486], [5.435, 0.346, 21.021], [8.953, 6.762, 24.685], [3.687, 7.225, 20.596], [0.059, 1.652, 20.545], [6.511, 4.443, 14.909], [10.003, 0.156, 12.209], [1.974, 8.217, 20.716], [1.957, 3.954, 24.725], [7.208, 1.55, 22.714], [7.25, 7.099, 20.616], [3.712, 6.804, 22.719], [0.196, 1.553, 22.719], [9.059, 4.548, 17.423], [5.456, 5.393, 23.201], [0.201, 9.524, 22.919], [7.206, 6.802, 22.722], [7.421, 2.171, 16.588], [3.702, 9.524, 22.912], [8.952, 3.953, 24.733], [7.072, 4.225, 16.941], [1.931, 4.688, 19.223], [3.705, 8.055, 24.306], [5.6, 9.579, 19.356], [0.203, 8.057, 24.313], [8.954, 5.394, 23.209], [1.926, 0.866, 20.962], [5.455, 1.51, 24.665], [7.204, 8.054, 24.309], [3.702, 1.549, 22.713], [8.927, 0.366, 21.033], [7.206, 9.522, 22.915], [5.455, 6.76, 24.679], [8.921, 9.697, 19.225], [0.202, 2.806, 24.303], [3.357, 3.31, 19.653], [5.454, 0.138, 23.196], [0.206, 6.805, 22.727], [8.952, 9.205, 24.737], [1.952, 0.141, 23.202], [5.451, 3.952, 24.726], [8.975, 4.456, 19.52], [5.508, 8.218, 20.914], [8.973, 5.725, 21.083], [1.929, 5.628, 21.041], [1.952, 1.514, 24.67], [8.952, 0.142, 23.203], [7.216, 1.811, 20.563], [1.957, 5.395, 23.203], [1.73, 4.006, 17.238], [8.95, 1.511, 24.676], [8.891, 2.923, 20.876], [7.245, 8.44, 19.005], [1.932, 6.473, 16.666], [3.676, 5.063, 15.034], [8.989, 8.268, 20.826], [7.117, 0.355, 16.473], [10.346, 8.383, 18.664], [9.772, 8.652, 14.52], [2.004, 4.797, 15.568], [4.293, 7.008, 16.957], [4.096, 0.603, 18.767], [0.166, 9.919, 13.766], [4.997, 2.914, 13.765], [5.675, 9.896, 17.123], [5.482, 2.842, 20.854], [1.605, 3.226, 14.871], [10.397, 2.359, 16.663], [7.192, 3.285, 19.012], [10.121, 6.976, 16.91], [4.123, 8.318, 18.813], [6.784, 6.429, 16.357], [0.269, 0.666, 14.947], [5.965, 6.995, 13.862], [3.574, 0.359, 16.926], [1.995, 1.102, 17.04], [7.009, 0.162, 14.77], [8.489, 6.086, 14.415], [3.248, 9.258, 16.25]]}, "structure_after_r2SCAN": {"cell_angstrom": [10.5, 10.5, 30.0], "elements": "O Si O Si O O Si Si O Si O Si O O O O Si O O O O Si Si O O O Si O O O O O Si O O O O Si O O O O Si O O Si Si Si O O O Si O O Si O O O O O O Si Si O O O O O Si Si Si Si O O O O O Hf O Hf O Hf O O O O Hf O O O Hf O O O Hf Hf O O O O O Hf O O O Hf O O O O O Hf Hf Hf Hf Hf Hf O O Hf O O O O Hf Hf O Hf O O Hf O Hf O O O O Hf Hf Hf O O O O O O O W O O W Nd O W Nd O O O Nd O Nd O O O O W O O O O", "tags": "11000111100000111010100001100110101010001001010000001100100111111111110012121112111122121221121111122122122212211212212221221212222211112212121111111111111111111111111111", "positions_angstrom": [[1.742, 9.482, 13.354], [6.971, 2.66, 11.228], [5.775, 4.204, 5.524], [0.482, 7.724, 6.167], [7.397, 4.171, 7.534], [2.734, 3.543, 9.881], [5.682, 10.501, 10.862], [5.139, 7.785, 12.399], [6.34, 3.825, 12.076], [7.151, 4.893, 6.087], [1.87, 5.605, 8.402], [2.647, 4.184, 8.413], [4.549, 8.046, 6.425], [10.038, 4.964, 7.398], [6.911, 2.721, 9.603], [5.63, 6.61, 11.347], [5.834, 7.145, 9.83], [0.224, 9.252, 5.623], [7.374, 7.726, 9.786], [6.677, 8.81, 7.538], [6.083, 1.33, 11.656], [1.114, 0.074, 6.075], [10.056, 5.0, 5.767], [2.691, 8.866, 8.328], [0.391, 0.531, 7.444], [0.866, 7.407, 11.989], [2.111, 3.455, 11.386], [0.072, 7.45, 7.743], [1.223, 1.496, 5.294], [10.289, 5.971, 9.957], [0.761, 2.511, 11.44], [8.544, 4.627, 5.263], [3.448, 9.296, 9.683], [0.797, 4.043, 5.287], [8.525, 10.64, 16.821], [3.434, 2.932, 5.578], [6.877, 10.234, 9.794], [5.918, 7.465, 7.056], [4.088, 4.281, 7.677], [10.306, 6.548, 5.285], [3.521, 7.686, 12.615], [8.363, 1.619, 7.628], [0.286, 5.98, 8.423], [1.622, 4.988, 11.67], [2.669, 10.062, 6.129], [9.491, 5.405, 14.046], [9.507, 0.617, 8.251], [7.537, 9.067, 8.884], [5.611, 6.534, 8.348], [2.092, 7.518, 6.115], [8.942, 9.605, 8.356], [4.738, 3.371, 6.481], [8.559, 2.463, 11.588], [9.883, 1.119, 9.731], [7.131, 2.637, 8.018], [1.788, 3.089, 7.54], [9.649, 5.428, 12.428], [5.706, 2.26, 7.251], [6.842, 6.506, 6.119], [9.256, 4.037, 14.789], [4.283, 10.661, 9.995], [9.904, 1.69, 11.22], [6.812, 6.566, 14.734], [0.361, 6.173, 14.67], [3.191, 2.996, 12.432], [4.615, 8.206, 9.811], [5.554, 9.297, 11.971], [2.311, 9.205, 10.82], [2.132, 8.379, 12.181], [0.345, 5.938, 11.488], [1.808, 2.898, 5.903], [3.081, 8.616, 6.763], [7.084, 1.219, 18.848], [1.849, 10.024, 24.579], [5.134, 5.094, 17.412], [5.349, 10.021, 24.575], [7.081, 6.38, 19.08], [0.158, 8.015, 20.403], [0.093, 6.578, 18.888], [3.6, 3.624, 24.141], [10.025, 1.584, 18.615], [3.683, 2.343, 20.439], [3.597, 6.563, 18.882], [5.282, 6.478, 20.934], [3.602, 5.094, 22.75], [7.101, 5.092, 22.759], [5.252, 5.141, 19.42], [1.858, 7.58, 24.524], [4.44, 2.016, 15.616], [0.099, 5.096, 22.763], [7.098, 3.619, 24.146], [0.336, 4.072, 19.362], [5.348, 1.112, 20.866], [8.848, 7.58, 24.531], [3.588, 7.977, 20.436], [-0.035, 2.393, 20.396], [6.425, 4.987, 14.825], [9.898, 0.35, 12.247], [1.872, 8.973, 20.52], [1.853, 4.772, 24.571], [7.103, 2.367, 22.56], [7.156, 7.854, 20.472], [3.607, 7.622, 22.565], [0.092, 2.37, 22.565], [8.968, 5.286, 17.292], [5.352, 6.211, 23.047], [0.097, 10.342, 22.766], [7.102, 7.62, 22.569], [7.3, 2.78, 16.452], [3.598, 10.342, 22.759], [8.847, 4.771, 24.579], [6.996, 4.799, 16.858], [1.85, 5.421, 19.077], [3.6, 8.873, 24.152], [5.518, 10.303, 19.219], [0.099, 8.875, 24.159], [8.849, 6.212, 23.055], [1.832, 1.624, 20.826], [5.35, 2.328, 24.511], [7.099, 8.872, 24.155], [3.598, 2.367, 22.56], [8.832, 1.13, 20.867], [7.101, 10.339, 22.761], [5.351, 7.578, 24.525], [8.844, 10.407, 19.051], [0.098, 3.624, 24.149], [3.251, 4.053, 19.546], [5.35, 0.956, 23.042], [0.101, 7.622, 22.574], [8.847, 10.023, 24.583], [1.848, 0.959, 23.048], [5.347, 4.77, 24.572], [8.902, 5.191, 19.394], [5.41, 8.986, 20.78], [8.902, 6.504, 20.924], [1.837, 6.401, 20.877], [1.847, 2.332, 24.516], [8.848, 0.959, 23.049], [7.127, 2.539, 20.399], [1.852, 6.212, 23.049], [1.631, 4.632, 17.122], [8.845, 2.329, 24.522], [8.795, 3.671, 20.731], [7.153, 9.15, 18.862], [1.93, 7.064, 16.466], [3.601, 5.517, 14.814], [8.906, 9.04, 20.676], [7.037, 0.975, 16.313], [10.216, 9.051, 18.47], [9.742, 9.065, 14.684], [1.939, 5.357, 15.43], [4.213, 7.673, 16.846], [4.014, 1.315, 18.608], [0.137, 10.27, 13.819], [4.885, 3.51, 13.753], [5.588, 10.532, 16.986], [5.399, 3.59, 20.693], [1.469, 3.777, 14.801], [10.41, 2.937, 16.554], [7.128, 3.981, 18.854], [10.061, 7.524, 16.77], [4.054, 9.031, 18.652], [6.65, 7.036, 16.267], [0.303, 1.119, 14.88], [5.842, 7.468, 13.808], [3.538, 0.988, 16.773], [1.972, 1.752, 16.859], [6.995, 0.728, 14.616], [8.398, 6.604, 14.366], [3.205, 9.887, 16.095]]}, "notes_on_the_results": {"known_limit": "Where our DFT code holds a lanthanide's 4f shell in the core, it uses pslibrary's PAW files with an added f projector. That projector was set by agreement with VASP, so a repeat in VASP isn't wholly independent. "}, "run_times": ["melt and quench of 2 cells with the learned potential PET-MAD, 64 runs (170 atoms): 2,180 to 5,684 s each on 4 vCPUs (AMD EPYC, Intel Xeon).", "r²SCAN relaxation in our DFT code, 128 runs (170 atoms): 143 to 1,262 s each on 16 vCPUs (AMD EPYC, Intel Xeon).", "HSE06 single point in our DFT code, 4 runs (170 atoms): 430 to 771 s each on 16 vCPUs (AMD EPYC, Intel Xeon)."]}